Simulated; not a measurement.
{"formula": "SrLaO2(O2)", "space_group": "Cm", "property": "spontaneous polarisation and its reversal", "method": {"name": "r²SCAN, with a search for a non-polar structure from which the Berry phase could be followed, at 0 K", "program": "The DFT code, with our own scripts for that search", "known_error": "The error of these figures isn't known, since our tests against measurement counted no such run."}, "notes": ["The remaining notes are on the crystal's structure and ground state.", "Where the moments lie on non-metals, the gap in r²SCAN can be far narrower than a hybrid functional's.", "r²SCAN can choose the wrong magnetic order, or give one to a crystal that really has none."], "caution": "Some of these results are doubtful; see the notes after them.", "structure": {"cell": {"a": 6.924, "b": 4.14, "c": 7.007, "beta": 97.97}, "sites": [["Sr", "2a", 0, 0, 0], ["La", "2a", 0.3975, 0, 0.418], ["O", "2a", 0.0513, 0, 0.3739], ["O", "2a", 0.3538, 0, 0.0932], ["O", "2a", 0.6332, 0, 0.7701], ["O", "2a", 0.7708, 0, 0.654]], "relaxed_in": "r²SCAN", "starting_structure": "a calculated one from the Alexandria database"}, "values": {"spontaneous_polarisation_μC_per_cm2": null, "switching_barrier_upper_bound_meV_per_atom": null, "polar_well_depth_upper_bound_meV_per_atom": null, "ideal_switching_field_upper_bound_MV_per_cm": null}, "ground_state": {"method": "r²SCAN", "program": "dft", "energy_above_hull_meV_per_atom": 90, "magnetic_order": "ferromagnetic", "kind_of_order_is_decided_in_this_method": false}, "notes_on_the_results": {"notes": ["No polarisation or barrier is given. The reference is a non-polar structure halfway to the reversed crystal, but it came out with no gap, or one under 0.15 eV, which in a magnet may be a failing of the calculation. Each atom is taken straight to a nearby place of its kind in the reversed copy, so routes on which a group turns far, and most on which layers slide, aren't tried.", "Relaxed with its symmetry held, the reference has space group C2/m, and came out 344 meV per atom above the crystal.", "With its own axes and origin, it has a = 6.866 Å, b = 4.105 Å, c = 6.909 Å and beta = 96.61°, with Sr at 2a (0, 0, 0), La at 2d (0, 0.5, 0.5), O at 4i (0.1442, 0, 0.3666) and O at 4i (0.3585, 0, 0.1533).", "The reference lies so high that it says little of how firmly the crystal is polar, and no depth is given for the polar well.", "The search went on to far references, which take a large shear, or a shift of over 1.2 Å for some atom or 0.56 Å as a root mean square, but any that DFT was given couldn't be relaxed, or changed too far as it relaxed.", "The remaining notes are on the crystal's structure and ground state.", "The magnetic order is undecided, since the lowest states are too close to rank with confidence.", "The gap depends on the order: in r²SCAN and on the same k-points, another state, with opposed spins and no net moment, has a gap that is 0.13 eV wider."]}, "run_times": {"this_property": ["r²SCAN relaxation, 6 runs (6 atoms, spin-polarised): from 7 s (384 k-points, 3 steps) to 24 s (168 k-points, 18 steps) on 16 vCPUs (AMD EPYC), summing to 82 s.", "r²SCAN single point, 3 runs (6 atoms, spin-polarised): from 13 s (490 k-points) to 18 s (980 k-points) on 16 vCPUs (AMD EPYC), summing to 45 s.", "The learned potential PET-OMat, screening of polarisation-switching paths (6 atoms, 2 paths): 14 s on 4 vCPUs (Intel Xeon).", "Together these used 35 vCPU-minutes."]}}